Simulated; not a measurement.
{"formula": "ZnMn3F8", "space_group": "C222", "property": "orbital make-up of the electronic states", "method": {"name": "r²SCAN+U (U = 1.7 eV on Mn), with Löwdin's projections of the states", "program": "our DFT code", "known_error": "In our tests on eleven compounds of Cr to Ni, VASP's U, which acts on other orbitals than our DFT code's, gave the d states 1 to 9 points more of the valence edge, in one made the lowest empty state another band's, and moved the d states' centre up by up to 0.4 eV and the anion's p down by up to 0.6 in the five where those were compared, while another choice of orbitals often changes a share by 10 to 60% of itself."}, "notes": ["Our DFT code projects the states on free atoms' orbitals, made orthogonal by Löwdin's method, and our own script averages over energy, so counts and shares are approximate.", "A shell's centre is the mean energy of the middle 80% of its filled states, over all its element's atoms, and its marks are the means around their 10% and 90% points. Its count includes its share of the bonds, so a formally empty shell has one too.", "What a shell has below the lowest energy that is counted, as in the 2s bands of N, O and F, is left out, so its count can be short.", "In our tests against measurement (in arXiv:1505.05245 and arXiv:2007.11150), r²SCAN put the d states of Zn and Cd 1.6 to 3.2 eV too high.", "Energies are from the valence-band top, and states are counted down to −12 eV, or −17 for Zn 3d. A shell may have gaps between its marks, so its centre is a mean and needn't be a level. Weight in a distant band can pull a mark far out, and the centre too.", "The U lowers the filled states of the shell that it acts on and raises the empty ones, so these figures depend on its size.", "The shares of the highest filled and the lowest empty state are means over any states that are degenerate with them. Those within 0.3 eV can differ, since a flatter band nearby can outweigh that state.", "The remaining notes are on the crystal's structure and ground state.", "In our tests on five chlorides and bromides, the gap in r²SCAN with a U was up to 1.5 eV too narrow. We have tested no fluoride, whose gap may be several eV too narrow.", "r²SCAN+U can choose the wrong magnetic order, or give one to a crystal that really has none."], "caution": "Some of these results are doubtful; see the notes after them.", "structure": {"cell": {"a": 5.61, "b": 9.978, "c": 6.242}, "sites": [["Zn", "2a", 0, 0, 0], ["Mn", "2d", 0, 0, 0.5], ["Mn", "4k", 0.25, 0.25, 0.2466], ["F", "4g", 0, 0.2066, 0], ["F", "4h", 0, 0.2136, 0.5], ["F", "8l", 0.2346, 0.0348, 0.2411]], "relaxed_in": "r²SCAN+U (U = 1.7 eV on Mn)", "starting_structure": "a calculated one from the Alexandria database"}, "values": {"filled_shells": {"Zn 3d": {"electrons_per_atom": 10.0, "centre_eV": -4.64, "lower_mark_eV": -6.0, "upper_mark_eV": -2.5}, "Mn 3d": {"electrons_per_atom": 5.1, "centre_eV": -1.73, "lower_mark_eV": -5.0, "upper_mark_eV": -0.2}, "F 2p": {"electrons_per_atom": 5.8, "centre_eV": -4.3, "lower_mark_eV": -5.9, "upper_mark_eV": -2.3}}, "shares_within_0.3_eV_of_the_valence_band_top_percent": {"Mn 3d": 68, "F 2p": 30, "the rest": 2}, "shares_within_0.3_eV_of_the_conduction_band_bottom_percent": {"F 2p": 4, "Mn 3d": 1, "the rest": 94}, "shares_of_the_highest_filled_state_percent": {"Mn 3d": 66, "F 2p": 32, "the rest": 1}, "shares_of_the_lowest_empty_state_percent": {"F 2p": 3, "Mn 3d": 1, "the rest": 96}, "other_spins_edge_below_the_valence_band_top_eV": 0.25, "other_spins_edge_above_the_conduction_band_bottom_eV": 0.22, "top_and_bottom_have_opposite_spins": false}, "ground_state": {"method": "r²SCAN+U", "program": "our DFT code", "energy_above_hull_meV_per_atom": 82, "magnetic_order": "ferrimagnetic", "kind_of_order_is_decided_in_this_method": false}, "notes_on_the_results": {"notes": ["The rest of the states lies in shells that aren't named, such as most elements' outer s, or in no orbital, as between the atoms. At the conduction-band bottom it is so large that the named shells are a poor description. Most metals' empty p shells aren't projected on, so their neighbours' counts and shares take in part of that weight.", "The remaining notes are on the crystal's structure and ground state.", "The magnetic order is undecided, since the lowest states are too close to rank with confidence.", "The gap depends on the order: in r²SCAN+U and on the same k-points, another state, with opposed spins and no net moment, has a gap that is 0.13 eV wider."]}, "run_times": {"this_property": ["Our DFT code, r²SCAN+U single point with density of states (12 atoms, 100 k-points, 1,296-point k-mesh for the density of states, spin-polarised): 96 s on 16 vCPUs (AMD EPYC)."]}}